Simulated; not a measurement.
{"formula": "Na2Cu5Si4O14", "space_group": "P-1", "property": "orbital make-up of the electronic states", "method": {"name": "r²SCAN+U (U = 3 eV on Cu), with Löwdin's projections of the states", "program": "our DFT code", "known_error": "In our tests on eleven compounds of Cr to Ni, VASP's U, which acts on other orbitals than our DFT code's, gave the d states 1 to 9 points more of the valence edge, in one made the lowest empty state another band's, and moved the d states' centre up by up to 0.4 eV and the anion's p down by up to 0.6 in the five where those were compared, while another choice of orbitals often changes a share by 10 to 60% of itself."}, "notes": ["Our DFT code projects the states on free atoms' orbitals, made orthogonal by Löwdin's method, and our own script averages over energy, so counts and shares are approximate.", "A shell's centre is the mean energy of the middle 80% of its filled states, over all its element's atoms, and its marks are the means around their 10% and 90% points. Its count includes its share of the bonds, so a formally empty shell has one too.", "What a shell has below the lowest energy that is counted, as in the 2s bands of N, O and F, is left out, so its count can be short.", "Energies are from the valence-band top, and states are counted down to −12 eV. A shell may have gaps between its marks, so its centre is a mean and needn't be a level. Weight in a distant band can pull a mark far out, and the centre too.", "The U lowers the filled states of the shell that it acts on and raises the empty ones, so these figures depend on its size.", "The shares of the highest filled and the lowest empty state are means over any states that are degenerate with them. Those within 0.3 eV can differ, since a flatter band nearby can outweigh that state.", "The rest of the states lies in shells that aren't named, such as most elements' outer s, or in no orbital, as between the atoms. Most metals' empty p shells aren't projected on, so their neighbours' counts and shares take in part of that weight.", "The remaining notes are on the crystal's structure and ground state.", "In our tests on ten oxides and oxychlorides of divalent Cu, the gap in r²SCAN with a U missed measured ones by 0.4 eV on average, and was from 1.0 too narrow to 0.4 too wide.", "r²SCAN+U can choose the wrong magnetic order, or give one to a crystal that really has none."], "caution": "The crystal's structure or ground state is in some doubt; see the notes after the results.", "values": {"filled_shells": {"Cu 3d": {"electrons_per_atom": 9.2, "centre_eV": -3.26, "lower_mark_eV": -5.4, "upper_mark_eV": -1.4}, "Si 3p": {"electrons_per_atom": 0.9, "centre_eV": -4.49, "lower_mark_eV": -6.7, "upper_mark_eV": -1.7}, "O 2p": {"electrons_per_atom": 5.2, "centre_eV": -2.95, "lower_mark_eV": -6.2, "upper_mark_eV": -0.6}}, "shares_within_0.3_eV_of_the_valence_band_top_percent": {"O 2p": 78, "Cu 3d": 18, "Si 3p": 1, "the rest": 3}, "shares_within_0.3_eV_of_the_conduction_band_bottom_percent": {"Cu 3d": 68, "O 2p": 24, "Si 3p": 1, "the rest": 7}, "shares_of_the_highest_filled_state_percent": {"O 2p": 76, "Cu 3d": 20, "Si 3p": 1, "the rest": 3}, "shares_of_the_lowest_empty_state_percent": {"Cu 3d": 71, "O 2p": 20, "Si 3p": 1, "the rest": 8}}, "structure": {"cell": {"a": 5.72, "b": 7.701, "c": 7.974, "alpha": 64.23, "beta": 88.22, "gamma": 70.32}, "sites": [["Na", "2i", 0.2669, 0.8681, 0.4457], ["Cu", "1a", 0, 0, 0], ["Cu", "2i", 0.0826, 0.6033, 0.8198], ["Cu", "2i", 0.3197, 0.5702, 0.2765], ["Si", "2i", 0.1952, 0.2147, 0.5937], ["Si", "2i", 0.4879, 0.7623, 0.8648], ["O", "2i", 0.0114, 0.796, 0.2568], ["O", "2i", 0.0816, 0.1975, 0.4212], ["O", "2i", 0.2171, 0.3538, 0.0505], ["O", "2i", 0.3089, 0.395, 0.534], ["O", "2i", 0.3072, 0.7803, 0.0227], ["O", "2i", 0.4088, 0.6397, 0.765], ["O", "2i", 0.44, 0.9978, 0.7067]], "relaxed_in": "r²SCAN+U (U = 3 eV on Cu)", "starting_structure": "a calculated one from the Materials Project"}, "ground_state": {"method": "r²SCAN+U", "program": "our DFT code", "energy_above_hull_meV_per_atom": 13, "magnetic_order": "antiferromagnetic"}, "notes_on_the_results": {"notes": ["The remaining notes are on the crystal's structure and ground state.", "The electrons with a U may settle in several states, and this is the lowest that a search found in this cell."]}, "run_times": {"this_property": ["Our DFT code, r²SCAN+U single point with density of states (50 atoms, 48 k-points, 432-point k-mesh for the density of states, spin-polarised): 5.7 min on 16 vCPUs (AMD EPYC)."]}}